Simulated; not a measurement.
{"material": "amorphous Hf₄₆Al₂₉Ta₂₅ oxide", "family": "amorphous high-κ oxides", "design": {"base": "Hf", "second": "Al", "second_percent": 29, "third": "Ta", "third_percent": 25, "fourth": null, "fourth_percent": 0, "nitrogen": 0}, "nominal_atomic_percent": {"Al": 9.73, "Hf": 15.44, "O": 66.44, "Ta": 8.39}, "method": "One cell of this glass, which learned potentials quenched from the melt and DFT then relaxed. One cell's values scatter about the glass's. Springs kept the hot anions from pairing. So fast a quench leaves more disorder than a real glass has, and the composition may really crystallise or unmix. VASP then calculated the cells in r²SCAN+rVV10 at one k-point, without spin. A learned potential proposes how the ions follow a strain or a field, and directions in which it slides are pinned. That can leave one cell's modulus a fifth too high. The moduli are Voigt's averages, an upper bound. Neighbours are counted within 1.32 times the cation's usual distance to its three nearest anions, and their means are over the cations. The mean bond length averages each kind of bond's median. The formation energy is from the elements' crystals and molecules, with no correction. The electrons' responses are plain r²SCAN's. The spectrum is of independent electrons on a finer mesh, with the empty bands raised by HSE06's shift. Tauc's line is fitted where α is 30,000 to 200,000 per cm, and no gap is given where it ends well below the cells' lowest transitions. The index is at 633 nm, from ε∞ in a finite field, with that spectrum's dispersion.", "check_against_measurements": {"summary": "Against measurements on dense films and bulk glasses of oxides and oxynitrides, this method's mean error, and its root-mean-square error in a change, were: density 1% low and 5% (45 cases); Young's modulus 18% low and 21% (29 cases); index 1% high and 3% (34 cases); dielectric constant κ 3% low and 37% (76 cases); Tauc gap 13% low and 23% (31 cases, and 1 with no value). Over amorphous materials of all sorts, they were 1% high and 2% for 50 bond lengths, and 1% high and 13% for 53 coordination numbers. No formation energy or thermal conductivity was compared.", "properties": {"density": {"bar": "met", "least_change_taken_as_resolved": "12%"}, "Young's modulus": {"bar": "missed, with an error in a change of 21% (23% among films), against a bar of 11% and 64% for predicting no change", "least_change_taken_as_resolved": "26%"}, "refractive index": {"bar": "missed, with an error in a change of 4.1% among films, against a bar of 3.5% and 19% for predicting no change", "least_change_taken_as_resolved": "7%"}, "dielectric constant κ": {"bar": "missed, with an error in a change of 37% (45% among films), against a bar of 15% and 90% for predicting no change", "least_change_taken_as_resolved": "57%"}, "Tauc gap": {"bar": "missed, with an error in a change of 23%, against a bar of 9% and 39% for predicting no change", "least_change_taken_as_resolved": "26%"}, "mean bond length": {"bar": "missed, with an error in a change of 2.7% among films, against a bar of 2% and 22% for predicting no change", "least_change_taken_as_resolved": "4%"}, "mean coordination number": {"bar": "missed, with an error in a change of 13% (15% among films), against a bar of 10% and 69% for predicting no change", "least_change_taken_as_resolved": "17%"}}}, "atoms_in_the_cell": {"Al": 10, "Hf": 16, "O": 67, "Ta": 8}, "density_g_per_cm3": 7.583, "youngs_modulus_gpa": 122.268, "mean_coordination": 5.735, "mean_bond_length_angstrom": 2.004, "formation_energy_ev_per_atom": -3.382, "bulk_modulus_gpa": 80.042, "shear_modulus_gpa": 49.087, "failures": [], "structure_from_the_learned_potential": {"cubic_cell_side_angstrom": 10.737, "positions_angstrom": {"Al": [[0.334, 9.292, 2.997], [7.148, 10.408, 10.328], [0.363, 2.936, 9.979], [2.192, 2.091, 6.999], [10.06, 1.059, 3.634], [0.523, 8.316, 5.612], [5.997, 4.459, 3.385], [1.626, 3.145, 4.609], [3.008, 4.487, 9.134], [9.73, 1.961, 7.15]], "Hf": [[3.212, 9.018, 4.144], [5.299, 8.19, 9.674], [4.28, 1.357, 9.132], [10.269, 5.768, 3.918], [4.494, 1.211, 4.283], [4.688, 2.604, 1.39], [8.632, 8.322, 8.013], [8.04, 5.189, 6.189], [7.738, 2.197, 4.861], [2.715, 6.908, 6.882], [8.466, 8.624, 4.646], [6.314, 5.034, 10.358], [5.781, 10.235, 6.936], [8.58, 3.523, 1.498], [4.215, 10.178, 1.416], [0.184, 5.011, 7.271]], "O": [[3.283, 0.126, 3.114], [6.616, 6.753, 8.973], [9.42, 1.374, 5.435], [3.166, 7.321, 5.046], [7.042, 9.41, 8.851], [1.594, 8.766, 7.208], [7.002, 4.063, 4.754], [10.516, 7.81, 3.94], [7.758, 3.262, 10.227], [6.497, 4.332, 8.191], [5.422, 0.911, 2.228], [0.094, 6.032, 1.89], [10.519, 3.443, 0.874], [1.782, 3.961, 10.326], [7.324, 9.072, 6.407], [4.723, 10.057, 8.714], [2.744, 0.58, 7.968], [4.937, 3.3, 10.249], [8.592, 1.211, 8.353], [6.37, 3.989, 1.647], [3.16, 2.939, 8.28], [8.548, 6.593, 4.809], [10.568, 8.672, 1.23], [8.763, 7.933, 10.008], [6.462, 6.408, 6.21], [6.323, 0.888, 5.182], [1.305, 3.536, 6.325], [5.813, 6.164, 3.33], [0.251, 0.274, 1.984], [6.317, 1.16, 9.966], [10.052, 9.727, 8.712], [1.43, 9.587, 10.142], [9.872, 4.524, 5.537], [0.818, 6.559, 5.986], [4.323, 10.107, 5.522], [3.542, 8.46, 0.016], [1.329, 9.564, 4.614], [0.462, 6.914, 10.296], [1.853, 5.59, 8.253], [4.518, 8.526, 2.603], [1.338, 4.609, 3.566], [8.566, 2.001, 2.974], [6.007, 9.433, 0.574], [3.642, 1.04, 0.283], [8.222, 7.576, 2.04], [8.161, 3.049, 6.824], [9.54, 10.08, 3.702], [2.998, 2.071, 5.341], [10.377, 3.357, 8.414], [9.175, 6.193, 7.624], [9.741, 8.735, 6.331], [1.979, 8.684, 2.3], [2.562, 6.097, 1.076], [5.823, 6.8, 0.617], [3.893, 5.258, 6.686], [5.731, 1.526, 7.59], [4.442, 7.654, 7.775], [0.67, 2.058, 3.775], [8.338, 5.418, 0.34], [8.657, 0.047, 0.35], [0.564, 1.082, 7.224], [2.929, 3.397, 1.874], [4.392, 5.581, 9.435], [0.481, 1.183, 9.97], [6.752, 8.902, 3.714], [8.887, 4.729, 2.923], [4.906, 3.077, 3.53]], "Ta": [[7.212, 2.405, 8.628], [1.524, 4.592, 1.536], [9.418, 6.951, 0.648], [1.774, 7.827, 0.569], [6.263, 7.653, 2.368], [1.116, 10.244, 8.299], [10.472, 10.486, 0.292], [5.394, 5.868, 7.589]]}}, "structure_relaxed_by_dft": {"cubic_cell_side_angstrom": 10.732, "positions_angstrom": {"Al": [[0.338, 9.296, 2.997], [7.138, 10.4, 10.342], [0.358, 2.942, 9.981], [2.188, 2.083, 6.998], [10.056, 1.062, 3.625], [0.524, 8.314, 5.612], [5.992, 4.467, 3.383], [1.632, 3.142, 4.609], [2.992, 4.491, 9.126], [9.729, 1.964, 7.141]], "Hf": [[3.213, 9.021, 4.152], [5.301, 8.186, 9.668], [4.277, 1.358, 9.126], [10.27, 5.775, 3.922], [4.503, 1.202, 4.283], [4.701, 2.59, 1.394], [8.618, 8.306, 8.007], [8.027, 5.191, 6.184], [7.74, 2.209, 4.86], [2.71, 6.899, 6.858], [8.461, 8.616, 4.643], [6.324, 5.032, 10.352], [5.789, 10.242, 6.935], [8.565, 3.513, 1.501], [4.17, 10.163, 1.412], [0.176, 5.011, 7.263]], "O": [[3.27, 0.124, 3.12], [6.611, 6.751, 8.963], [9.422, 1.38, 5.43], [3.153, 7.306, 5.02], [7.034, 9.4, 8.864], [1.596, 8.754, 7.196], [7.021, 4.077, 4.733], [10.517, 7.812, 3.932], [7.782, 3.258, 10.23], [6.511, 4.33, 8.176], [5.406, 0.889, 2.248], [0.113, 6.049, 1.88], [10.515, 3.448, 0.88], [1.774, 3.972, 10.324], [7.322, 9.069, 6.407], [4.726, 10.062, 8.71], [2.745, 0.574, 7.958], [4.971, 3.285, 10.242], [8.586, 1.207, 8.329], [6.377, 3.987, 1.653], [3.146, 2.939, 8.283], [8.55, 6.59, 4.804], [10.571, 8.665, 1.232], [8.765, 7.928, 10.005], [6.454, 6.42, 6.214], [6.33, 0.899, 5.213], [1.29, 3.524, 6.323], [5.817, 6.17, 3.314], [0.249, 0.281, 1.992], [6.316, 1.156, 9.97], [10.045, 9.715, 8.698], [1.427, 9.592, 10.145], [9.858, 4.52, 5.533], [0.81, 6.552, 5.974], [4.331, 10.104, 5.518], [3.539, 8.45, 0.015], [1.325, 9.563, 4.616], [0.467, 6.917, 10.282], [1.855, 5.591, 8.239], [4.497, 8.519, 2.603], [1.346, 4.615, 3.574], [8.563, 2.005, 2.972], [5.992, 9.431, 0.594], [3.654, 1.046, 0.285], [8.217, 7.584, 2.045], [8.158, 3.055, 6.818], [9.534, 10.078, 3.704], [2.998, 2.069, 5.337], [10.37, 3.355, 8.413], [9.17, 6.19, 7.622], [9.732, 8.707, 6.331], [1.986, 8.708, 2.295], [2.577, 6.083, 1.091], [5.818, 6.797, 0.606], [3.887, 5.243, 6.665], [5.719, 1.544, 7.595], [4.418, 7.638, 7.789], [0.668, 2.074, 3.757], [8.328, 5.42, 0.334], [8.655, 0.043, 0.354], [0.562, 1.083, 7.225], [2.938, 3.379, 1.872], [4.393, 5.554, 9.423], [0.474, 1.189, 9.967], [6.739, 8.909, 3.723], [8.902, 4.746, 2.899], [4.923, 3.07, 3.532]], "Ta": [[7.21, 2.403, 8.629], [1.523, 4.574, 1.549], [9.413, 6.946, 0.659], [1.778, 7.8, 0.584], [6.248, 7.674, 2.357], [1.113, 10.236, 8.293], [10.474, 10.477, 0.296], [5.378, 5.85, 7.586]]}}, "run_times": ["melt and quench on the learned potential PET-MAD-S 1.6 (with VASP's single points, to correct its pressure), 6 runs (98 to 101 atoms): 3,065 to 8,413 s each on 4 vCPUs (AMD EPYC, Intel Xeon).", "r²SCAN+rVV10 relaxation in VASP, 6 runs (98 to 101 atoms): 312 to 864 s each on 16 vCPUs (AMD EPYC).", "r²SCAN response to a field in VASP, 4 runs (98 to 101 atoms): 1,242 to 1,952 s each on 16 vCPUs (AMD EPYC).", "r²SCAN+rVV10 force constants in VASP, 4 runs (98 to 101 atoms): 544 to 1,030 s each on 16 vCPUs (AMD EPYC).", "r²SCAN+rVV10 elastic constants in VASP, 5 runs (98 to 101 atoms): 541 to 1,016 s each on 16 vCPUs (AMD EPYC, Intel Xeon).", "HSE06 levels in VASP, 4 runs (98 to 101 atoms): 132 to 184 s each on 16 vCPUs (AMD EPYC, Intel Xeon).", "r²SCAN optical spectrum in VASP, 4 runs (98 to 101 atoms): 437 to 1,141 s each on 16 vCPUs (AMD EPYC).", "r²SCAN+rVV10 elastic constants in VASP, with no result: 880 s on 16 vCPUs (AMD EPYC)."]}